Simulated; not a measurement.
{"formula": "K3YU2O9", "space_group": "P-3m1", "property": "effective masses", "method": {"name": "r²SCAN without spin–orbit coupling or phonons, as the bare bands' conductivity masses, averaged over each edge's carriers at 300 K", "program": "The DFT code and BoltzTraP2 26.3.1"}, "notes": ["A carrier's mass is the harmonic mean over directions.", "The distance to the next band is the least at one k-point, among the states within 0.1 eV of the edge.", "A density-of-states mass gives the effective density of states at 300 K, and can lie under the conductivity mass where a band isn't parabolic.", "Values are capped at 50 mₑ. A heavier mass is only rough, and the interpolation's noise can make it far too light.", "In reality an actinide's 5f bands are much changed by spin–orbit coupling and by correlation, which are left out, so the figures for any edge that is made of them are only a rough guide.", "The remaining notes are on the crystal's structure and ground state.", "Where empty 5f levels set the gap, that in r²SCAN can be far narrower than a hybrid functional's, and we haven't tested it against measurement.", "With spin–orbit coupling a gap in r²SCAN is usually too narrow, so it needn't be nearer the real one than the gap without."], "caution": "Some of these results are doubtful; see the notes after them.", "structure": {"cell": {"a": 6.06, "c": 7.424}, "sites": [["K", "1a", 0, 0, 0], ["K", "2d", "1/3", "2/3", 0.3388], ["Y", "1b", 0, 0, 0.5], ["U", "2d", "1/3", "2/3", 0.8315], ["O", "3e", 0.5, 0, 0], ["O", "6i", 0.1743, 0.8257, 0.677]], "relaxed_in": "r²SCAN", "starting_structure": "a calculated one from the Alexandria database"}, "values": {"electron_mass_mₑ": "over 50", "electron_masses_by_direction_mₑ": {"in the ab plane": "over 50", "along c": "over 50"}, "electron_density_of_states_mass_mₑ": 24, "effective_density_of_conduction_states_at_300_K_per_cm3": 2.9e+21, "conduction_bottom_at": "A", "distance_to_the_next_conduction_band_eV": 0.0, "hole_mass_mₑ": 2.3, "hole_masses_by_direction_mₑ": {"in the ab plane": 2.7, "along c": 1.8}, "hole_density_of_states_mass_mₑ": 4.3, "effective_density_of_valence_states_at_300_K_per_cm3": 2.2e+20, "valence_top_at": "K", "distance_to_the_next_valence_band_eV": 0.03}, "ground_state": {"method": "r²SCAN", "program": "dft", "energy_above_hull_meV_per_atom": 9, "magnetic_order": "none"}, "notes_on_the_results": {"notes": ["Electrons, whose edge lies at A: 74 mₑ in the ab plane and 130 along c, with a harmonic mean of 87. Their density-of-states mass, with all bands and valleys, is 23.8 mₑ. At the edge's own wavevector, the next band lies 0.08 eV higher. Among the states within 0.1 eV of the edge, that vertical distance falls to zero.", "With spin–orbit coupling the valence top is at Γ, so the holes' masses may differ from these."], "on_the_method": {"known_error": "We have no test on bands as narrow as its electrons', whose masses depend strongly on the functional, and whose real carriers often hop as small polarons."}}, "run_times": {"this_property": ["r²SCAN single point with band energies (15 atoms, 36 k-points, bands at 38 k-points): 6 s on 4 vCPUs (AMD EPYC).", "r²SCAN single point with band energies, 4 runs (15 atoms, 36 k-points): from 10 s (bands at 267 k-points) to 31 s (bands at 320 k-points) on 16 vCPUs (Intel Xeon), summing to 81 s.", "BoltzTraP2, band interpolation and Boltzmann transport (15 atoms, 10 bands, 498 irreducible k-points): 5 s on 4 vCPUs (AMD EPYC).", "Together these used 22 vCPU-minutes."]}}